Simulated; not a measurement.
{"formula": "Ba2GaBiO", "space_group": "P2_1/m", "property": "lattice thermal conductivity", "of": {"temperature_K": 300}, "method": {"name": "the phonons' Boltzmann equation with three-phonon, four-phonon and isotope scattering, and wave-like tunnelling between branches, on forces from r²SCAN+rVV10", "program": "The DFT code, phono3py 4.13 and FourPhonon 1.3, with our own scripts for the force constants", "known_error": "In our test of r²SCAN near 300 K on 44 crystals that are bonded in three dimensions, it lay typically 13% above single crystals' measured values and 50% above polycrystals', and one in ten was off by a factor of 2."}, "notes": ["The crystal is taken as perfectly ordered, and any mixing of its elements on one kind of site, as in a solid solution, would usually lower the conductivity, and greatly if their masses differ widely.", "The conductivity is a mean over directions, for the perfect lattice as it is at 0 K, whether or not that survives to this temperature.", "The force constants were fitted to the forces in 142 randomly displaced supercells, with Born charges found by perturbation theory with r²SCAN.", "The strongest bonds set the cubic forces' share, which says little of a loosely held atom.", "The carriers' medians are weighted by the heat that each mode carries, and that of the free path needn't be the product of the other two. These medians follow whichever modes still carry the heat, so more scattering can raise them.", "Branches are counted from the lowest at each wavevector.", "The phonons' mesh has 945 wavevectors, and a listed mode's share of the heat is that of all its equivalent wavevectors together. The modes nearest Γ also stand for the longer waves that the mesh misses, so their shares, and those of the lowest frequencies, depend on the mesh.", "Tunnelling between branches is in the conductivity, and is left out of the shares of the heat and of the medians.", "An element's sites are numbered in the order in which the structure lists them.", "Wavevectors q are in the reciprocal axes of the conventional cell.", "The vibrations are calculated without spin–orbit coupling, which can shift them with such heavy atoms.", "The remaining notes are on the crystal's structure and ground state.", "Without spin–orbit coupling, the gap in r²SCAN+rVV10 of a compound of Pb, Bi or Po can be far wider than the real one, as it is in PbTe and Bi₂Te₃."], "values": {"conductivity_W_per_m_K": 2.1, "conductivity_by_axis_W_per_m_K": {"a": 1.9, "b": 2.8, "c": 1.6}, "principal_conductivities_W_per_m_K": [1.5, 2.0, 2.8], "isotopically_pure_conductivity_W_per_m_K": 2.1, "conductivity_in_100_nm_grains_W_per_m_K": 1.5, "conductivity_by_axis_within_one_100_nm_grain_W_per_m_K": {"a": 1.3, "b": 2.0, "c": 1.1}, "frequency_below_which_heat_is_carried_in_100_nm_grains_cm-1": {"50%": 40, "90%": 90}, "percent_of_heat_by_the_lowest_three_branches_in_100_nm_grains": 58, "lattice_thermal_diffusivity_mm2_per_s": 1.7, "isochoric_heat_capacity_MJ_per_m3_K": 1.27, "heat_carriers": {"median_free_path_nm": 33, "median_speed_km_per_s": 1.7, "median_lifetime_ps": 17, "percent_of_heat_capacity_that_carries_half_the_heat": 1.4}, "frequency_below_which_heat_is_carried_cm-1": {"50%": 33, "90%": 80}, "percent_of_heat_by_frequency_cm-1": {"0 to 20": 27, "20 to 40": 35, "40 to 60": 20, "60 to 80": 8, "80 to 100": 4, "100 to 120": 1, "over 120": 4}, "percent_of_heat_by_branch": {"1": 26, "2": 21, "3": 22, "4": 7, "5": 3, "6": 3, "7 to 30": 17}, "modes_that_carry_the_most_heat": [{"branch": 3, "at": "q = (0, 1/15, 0)", "equivalent_wavevectors": 2, "frequency_cm-1": 16, "speed_km_per_s": 3.3, "lifetime_ps": 97, "percent_of_heat": 2.6}, {"branch": 1, "at": "q = (0, 1/15, 0)", "equivalent_wavevectors": 2, "frequency_cm-1": 9, "speed_km_per_s": 1.8, "lifetime_ps": 260, "percent_of_heat": 2.1}, {"branch": 3, "at": "q = (1/9, 1/15, 0)", "equivalent_wavevectors": 4, "frequency_cm-1": 24, "speed_km_per_s": 3.2, "lifetime_ps": 36, "percent_of_heat": 1.6}, {"branch": 3, "at": "q = (0, 0, 1/7)", "equivalent_wavevectors": 2, "frequency_cm-1": 15, "speed_km_per_s": 3.1, "lifetime_ps": 69, "percent_of_heat": 1.6}, {"branch": 3, "at": "q = (1/9, 0, 0)", "equivalent_wavevectors": 2, "frequency_cm-1": 17, "speed_km_per_s": 3.1, "lifetime_ps": 57, "percent_of_heat": 1.5}, {"branch": 2, "at": "q = (0, 1/15, 1/7)", "equivalent_wavevectors": 4, "frequency_cm-1": 12, "speed_km_per_s": 1.7, "lifetime_ps": 120, "percent_of_heat": 1.5}, {"branch": 3, "at": "q = (1/9, 1/15, −1/7)", "equivalent_wavevectors": 4, "frequency_cm-1": 24, "speed_km_per_s": 3.0, "lifetime_ps": 34, "percent_of_heat": 1.3}, {"branch": 1, "at": "q = (1/9, 1/15, 0)", "equivalent_wavevectors": 4, "frequency_cm-1": 13, "speed_km_per_s": 2.0, "lifetime_ps": 65, "percent_of_heat": 1.2}], "heat_capacity_weighted_anharmonic_linewidth_percent_of_frequency": 1.8, "cubic_forces_at_classical_thermal_displacements_percent_of_harmonic": 22, "four_phonon_percent_of_heat_carrying_phonons_scattering": 8, "tunnelling_percent_of_conductivity": 3}, "structure": {"cell": {"a": 6.906, "b": 4.588, "c": 10.061, "beta": 104.83}, "sites": [["Ba", "2e", 0.1881, 0.25, 0.4097], ["Ba", "2e", 0.7008, 0.25, 0.9079], ["Ga", "2e", 0.646, 0.25, 0.3264], ["Bi", "2e", 0.1723, 0.25, 0.7903], ["O", "2e", 0.3727, 0.25, 0.2243]], "relaxed_in": "r²SCAN+rVV10", "starting_structure": "a calculated one from the Alexandria database"}, "ground_state": {"method": "r²SCAN+rVV10", "program": "dft", "energy_above_hull_meV_per_atom": 68, "magnetic_order": "none"}, "notes_on_the_results": {"notes": ["The direction of the lowest principal value lies 17° from c.", "The conductivity would be 11% higher without four-phonon scattering, and 1% lower in the relaxation-time approximation.", "Our own correction for the longest sound waves, which phono3py's mesh samples poorly, gives 10% of the conductivity.", "The grains' walls are taken to scatter every phonon. The conductivity in grains includes 0.07 W/(m K) of tunnelling, which was calculated again with the walls' scattering added to the modes' widths. The values by axis within one grain include tunnelling.", "Tunnelling isn't calculated again for the mean values without four-phonon scattering and with one isotope of each element, but is held at 0.07 W/(m K).", "By the fitted force constants, the lowest optical mode at Γ is 39 cm⁻¹, moving the atoms mostly along a, with 45% of its kinetic energy on Bi and 44% on Ba (26% on Ba1 and 18% on Ba2); and the lowest mode of the waves that double the cell, at q = (0, 0, 1/2), is 21 cm⁻¹, moving the atoms mostly along a, with 45% of its kinetic energy on Ba (35% on Ba1 and 10% on Ba2), 37% on Bi and 14% on Ga. Under 40 cm⁻¹ the fit can be off by tens of cm⁻¹, and can hide a weak instability. A mode can be low because its atoms are heavy, so these shares needn't show which atom is held most loosely.", "A separate calculation of its harmonic spectrum, by frozen waves, found no imaginary mode at its own wavevectors."]}, "run_times": {"this_property": ["Drawing of randomly displaced supercells: 1 s on 4 vCPUs (AMD EPYC).", "r²SCAN+rVV10 single point, 146 runs: from 13 s (30 atoms, 24 k-points) to 79 s (50 atoms, 40 k-points) on 16 vCPUs (AMD EPYC), summing to 77 min.", "r²SCAN DFPT permittivity and Born charges with their ground state (10 atoms, 120 k-points, further k-points of its own for the field's response): 1.9 min on 16 vCPUs (AMD EPYC).", "phono3py and FourPhonon, phonon Boltzmann transport with three-phonon scattering and randomly sampled four-phonon processes, after a fit of force constants to given forces (10 atoms, 945 three-phonon q-points): 7.2 min on 16 vCPUs (AMD EPYC).", "Together these used 23 vCPU-hours."]}}